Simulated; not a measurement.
{"property": "how strain changes a hop's barrier", "host": "zinc-blende ZnS", "formula": "ZnS", "defect": "an interstitial Br", "symbol": "Br_i", "method": "Plane-wave PAW DFT, in a supercell of 256 sites with one k-point away from Γ, Gaussian smearing of 0.01 eV and no symmetry, at 0 K and without vibrations, dispersion or spin–orbit coupling. The starts are the lowest form and the highest saddle of the lowest path for long-range travel that a search with elastic bands had found in r²SCAN, without strain and with an older build. r²SCAN relaxed the atoms to 0.005 eV/Å without strain, and to 0.01 at each strain of the series. The saddle, to twice those forces, came from a minimum-mode search that tested its curvature and order once but not its ends, and was mostly followed by relaxations across that mode and our own Newton steps along it. HSE06 and PBEsol each moved the atoms again, without strain. Each method has its own lattice and elastic constants, and its cutoff's middle is 450 eV in r²SCAN, 390 eV in HSE06 and 390 eV in PBEsol. Each relaxed cell was searched for lower electronic states. A strained one starts from the unstrained structure and magnetic order, so another form may come lower under strain. Dipoles come from the stress less the perfect supercell's, averaged over the defect's own symmetry. Charged formation energies have Kumagai and Oba's correction, with r²SCAN's static permittivity and its slope in the strain. Their dipoles take the band edge's own slope, in place of the program's estimated offset. A barrier is a plain difference of energies.", "known_error": "This kind missed its check against measurements. The main methods missed five measured migration volumes, all small, by 93% of their mean size on average. Only one was in a host with a gap, germanium, where r²SCAN has the right sign but over twice the size. No saddle's anisotropy was checked. A migration volume can depend on the supercell's size, mostly in oxides and Ge. In r²SCAN a larger supercell changed 13 of 77 migration volumes by over 10% and 0.5 Å³, with a median of 19% among those. Ten of them were among the 32 in oxides, and two among the five in Ge.", "definitions": "Strain and stress are positive in tension. The conventional cell's a lies along x and its b in the plane of x and y, and tensors are listed as xx, yy, zz, yz, xz and xy. The elastic dipole is minus the formation energy's slope in the strain, with the atoms' chemical potentials fixed. The relaxation volume is that energy's slope in the pressure, where 1 Å³ is 6.24 meV/GPa. It's the crystal's change of volume at a fixed number of sites. An atom's listed neighbours are only its nearest, and may leave out bonds that are over about a tenth longer. A charged defect's values depend on where its electrons go, and have the Fermi level tied to the valence band's top unless they name the conduction band. Where a strain splits either edge, dipoles and slopes take its mean. The barrier is the saddle's energy over the lowest form's, which needn't lie beside it, and leaves out the defect's formation. The migration dipole is the saddle's less the mean over the lowest form's orientations, and a positive migration volume means that pressure raises the barrier. Under biaxial strain the crystal is a film on the named plane with a free face, and under uniaxial stress a bar along the named direction with free sides, both by linear elasticity. Slopes are for the printed orientation under each equivalent plane or direction. The series takes at each sign the one that lowers the energy most, as if the defect could turn, and does so for the form and the saddle separately, so it gives the easiest copy of this hop, which needn't be enough for long-range travel. The barrier's slopes hold only while a strain splits the lowest form's orientations by less than kT.", "notes": ["In its lowest form the added Br has taken a site of S, and the lattice nearby has made room for the S that it ousted.", "This charge needn't be the stable one at a given Fermi level."], "host_crystal": {"space_group": "F-43m", "a_b_c_Å": {"r²SCAN": [5.39, 5.39, 5.39], "HSE06": [5.425, 5.425, 5.425], "PBEsol": [5.357, 5.357, 5.357]}, "volume_per_atom_Å3": {"r²SCAN": 19.58, "HSE06": 19.96, "PBEsol": 19.21}, "bulk_modulus_GPa": {"r²SCAN": 79, "HSE06": 75, "PBEsol": 79}, "elastic_constants_in_r²SCAN_GPa": {"C11": 107, "C12": 64, "C44": 50}, "band_gap_eV": {"r²SCAN": 2.71, "HSE06": 3.28, "PBEsol": 2.09}, "gap_under_pressure_meV_per_GPa": {"r²SCAN": 58.5, "HSE06": 63.2, "PBEsol": 54.6}}, "lowest_form": {"charge": 1, "net_spin_μB": 0, "structure_in_r²SCAN": {"point_group_within_0.04_Å": "m", "in_words": "One Br has 3 Zn at 2.50 to 2.60 Å and 1 S at 2.79 Å, and lies 0.47 Å from a site of S, which in the perfect crystal has 4 neighbours at a mean 2.33 Å. One S has 1 S at 2.08 Å and 3 Zn at 2.35 to 2.40 Å, and lies 0.69 Å from a site of S, which in the perfect crystal has 4 neighbours at a mean 2.33 Å. One S lies between the sites, with 1 S at 2.08 Å and 1 Zn at 2.19 Å. The host's other largest moves are Zn by 0.68 Å and Zn by 0.48 Å.", "nearest_atoms_Å": ["S 0.17 1.64 1.64", "S -0.06 0.17 0.17", "Br -0.10 -1.80 -1.80", "Zn -2.22 -0.11 -0.11", "Zn -1.65 2.68 2.68", "Zn 1.33 2.75 -0.14", "Zn 1.33 -0.14 2.75", "Zn -1.79 -3.11 -3.11", "Zn 1.34 -2.95 0.03", "Zn 1.34 0.03 -2.95"]}, "Bader_charges_and_volumes_in_r²SCAN": "Br -0.55 e and 28.7 Å³; S -0.62 e and 22.7 Å³; S -0.49 e and 22.7 Å³; the perfect host's S -0.97 e and 26.1 Å³; the perfect host's Zn +0.97 e and 13.1 Å³", "elastic_dipole_eV": {"r²SCAN": [20.1, 15.8, 15.8, 3.2, 2.7, 2.7], "HSE06": [19.2, 15.0, 15.0, 2.9, 2.6, 2.6], "PBEsol": [19.2, 15.0, 15.0, 2.8, 2.6, 2.6]}, "relaxation_volume_Å3": {"r²SCAN": 35.1, "HSE06": 35.0, "PBEsol": 33.3}, "relaxation_volume_with_the_Fermi_level_at_the_conduction_band_Å3": {"r²SCAN": 44.5, "HSE06": 45.2, "PBEsol": 42.0}}, "saddle": {"charge": 1, "net_spin_μB": 0, "structure_in_r²SCAN": {"point_group_within_0.04_Å": "m", "in_words": "One Br lies between the sites, with 1 S at 2.15 Å and 2 Zn at 2.57 Å. One S has 1 Br at 2.15 Å and 2 Zn at 2.31 to 2.34 Å, and lies 1.05 Å from a site of S, which in the perfect crystal has 4 neighbours at a mean 2.33 Å. The host's other largest moves are Zn by 0.71 Å, Zn by 0.71 Å, Zn by 0.48 Å and Zn by 0.48 Å.", "nearest_atoms_Å": ["S 1.06 -0.11 0.11", "Br -1.06 0.11 -0.11", "Zn 1.67 -1.69 1.69", "Zn 1.74 1.47 -1.47", "Zn -1.78 -1.81 -1.66", "Zn -1.78 1.66 1.81"]}, "Bader_charges_and_volumes_in_r²SCAN": "Br -0.16 e and 24.8 Å³; S -0.43 e and 23.4 Å³", "elastic_dipole_eV": {"r²SCAN": [19.5, 14.9, 14.9, 0.5, 0.4, -0.4], "HSE06": [18.6, 14.4, 14.4, 0.6, 0.3, -0.3], "PBEsol": [18.5, 14.3, 14.3, 0.2, 0.3, -0.3]}, "relaxation_volume_Å3": {"r²SCAN": 33.5, "HSE06": 33.7, "PBEsol": 31.8}, "relaxation_volume_with_the_Fermi_level_at_the_conduction_band_Å3": {"r²SCAN": 42.9, "HSE06": 43.8, "PBEsol": 40.6}}, "hop": {"largest_moves_between_its_ends": "S by (0.0, -1.0, -1.0) Å and Br by (0.0, 0.9, 0.9) Å", "barrier_eV": {"r²SCAN": 0.85, "HSE06": 0.87, "PBEsol": 0.77}, "migration_dipole_eV": {"r²SCAN": [2.3, -2.3, -2.3, 0.5, 0.4, -0.4], "HSE06": [2.2, -2.0, -2.0, 0.6, 0.3, -0.3], "PBEsol": [2.1, -2.1, -2.1, 0.2, 0.3, -0.3]}, "migration_volume_Å3": {"r²SCAN": -1.6, "HSE06": -1.4, "PBEsol": -1.5}, "slopes_of_the_barrier": {"meV_per_%_of_biaxial_strain": {"(0 0 1), (0 1 0)": {"r²SCAN": -27, "HSE06": -25, "PBEsol": -26}, "(1 0 0)": {"r²SCAN": 73, "HSE06": 67, "PBEsol": 68}}, "meV_per_%_of_strain_under_uniaxial_stress": {"[1 1 0], [1 0 -1]": {"r²SCAN": -11, "HSE06": -10, "PBEsol": -10}, "[1 -1 0], [1 0 1]": {"r²SCAN": -17, "HSE06": -15, "PBEsol": -16}, "[0 1 1]": {"r²SCAN": 33, "HSE06": 28, "PBEsol": 33}, "[0 1 -1]": {"r²SCAN": 43, "HSE06": 40, "PBEsol": 37}}}, "classical_rates_with_an_assumed_prefactor_of_1e13_per_s": {"at_400_°C": {"log10_of_hops_per_s": {"r²SCAN": 6.6, "HSE06": 6.5, "PBEsol": 7.3}, "factor_at_1_GPa_of_pressure": {"r²SCAN": 1.2, "HSE06": 1.2, "PBEsol": 1.2}, "range_of_the_methods_in_decades": 0.7}}}, "agreement_of_the_methods": "Each of the defect's volumes and slopes has 3 methods. Of the 11 that aren't close to zero, they agree on every sign, and their range is a median 8% of the largest size.", "series_in_r²SCAN": {"hydrostatic_pressure": {"volume_change_%": [-1.5, 0.0, 1.5], "pressure_GPa": [1.22, 0.0, -1.14], "lowest_form": {"mean_distance_from_Br_to_its_3_nearest_Zn_Å": [2.557, 2.569, 2.582]}, "saddle": {"mean_distance_from_Br_to_its_1_nearest_S_Å": [2.142, 2.145, 2.149]}, "barrier_eV": [0.837, 0.848, 0.86]}, "biaxial_strain_on_(0 0 1)_unless_another_is_named": {"strain_%": [-2.0, -1.0, 0.0, 1.0, 2.0], "stress_GPa": [-2.03, -0.98, 0.0, 0.92, 1.78], "volume_change_per_unit_strain": 0.8, "lowest_form": {"plane": ["(1 0 0)", "(1 0 0)", null, "(0 0 1)", "(0 0 1)"], "mean_distance_from_Br_to_its_3_nearest_Zn_Å": [2.554, 2.561, 2.569, 2.576, 2.585]}, "saddle": {"plane": ["(1 0 0)", "(1 0 0)", null, "(0 0 1)", "(0 0 1)"], "mean_distance_from_Br_to_its_1_nearest_S_Å": [2.139, 2.142, 2.145, 2.146, 2.147]}, "barrier_eV": [0.812, 0.834, 0.848, 0.858, 0.876]}, "uniaxial_stress_along_[1 1 0]_unless_another_is_named": {"strain_%": [-1.0, 0.0, 1.0], "stress_GPa": [-0.99, 0.0, 0.96], "volume_change_per_unit_strain": 0.41, "lowest_form": {"direction": ["[0 1 -1]", null, "[1 1 0]"], "mean_distance_from_Br_to_its_3_nearest_Zn_Å": [2.564, 2.569, 2.578]}, "saddle": {"direction": ["[0 1 -1]", null, "[1 -1 0]"], "mean_distance_from_Br_to_its_1_nearest_S_Å": [2.142, 2.145, 2.147]}, "barrier_eV": [0.869, 0.848, 0.876]}}, "run_times": ["r²SCAN relaxation and search for lower states of the perfect supercell, in the DFT code (256 atoms): 191 s on 32 vCPUs (AMD EPYC).", "r²SCAN relaxation and search for lower states, in the DFT code (257 atoms): 257 s on 32 vCPUs (Intel Xeon 6975P-C).", "r²SCAN relaxations and searches for lower states under strain of the perfect supercell, in the DFT code, 6 runs (256 atoms): 303 to 923 s each on 32 vCPUs (AMD EPYC, Intel Xeon).", "r²SCAN relaxations and searches for lower states under strain, in the DFT code (257 atoms): 2,064 s on 32 vCPUs (AMD EPYC 9755).", "r²SCAN saddle search and search for lower states, in the DFT code (257 atoms): 1,139 s on 32 vCPUs (AMD EPYC 9755).", "r²SCAN saddle searches and searches for lower states under strain, in the DFT code (257 atoms): 2,222 s on 32 vCPUs (AMD EPYC 9755).", "HSE06 relaxation and search for lower states of the perfect supercell, in the DFT code (256 atoms): 50 s on one H200.", "HSE06 relaxation and search for lower states, in the DFT code (257 atoms): 59 s on one H100.", "HSE06 saddle search and search for lower states, in the DFT code (257 atoms): 61 s on one H100.", "PBEsol relaxation and search for lower states of the perfect supercell, in the DFT code (256 atoms): 278 s on 16 vCPUs (Intel Xeon).", "PBEsol relaxation and search for lower states, in the DFT code (257 atoms): 438 s on 16 vCPUs (Intel Xeon Platinum 8488C).", "PBEsol saddle search and search for lower states, in the DFT code (257 atoms): 439 s on 16 vCPUs (Intel Xeon Platinum 8488C)."]}